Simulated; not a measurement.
{"material": "amorphous Al₀.₈Hf₀.₂O₁.₆ on Si", "family": "amorphous insulators on silicon, germanium and other cubic channels", "design": {"channel": "Si", "host": "Al", "guest": "Hf", "share": 0.2, "nitrogen": 0}, "what": "one cell of amorphous Al₀.₈Hf₀.₂O₁.₆", "formula": "Al36Hf9O72", "method": "Quenched from the melt with the learned potential PET-MAD, which also gave the vibrations, and relaxed with its cell in r²SCAN (our DFT code). The gap with vibrations is from one snapshot, so its difference from the gap at rest is noisy. A gap is at Γ. It passes over one filled level for every 20 anions, and up to as many empty ones that are spread over fewer than ten atoms. Our DFT code is version 0.2.0, and VASP is version 6.6.1, in our patched build r10. PET-MAD gives forces in two ways, as the gradient of its energy and by a quicker direct prediction, which needn't agree with it. This cell was quenched with the gradient, and the glasses in the method's own check against measurements with the direct forces. The optical permittivity is from r²SCAN in VASP.", "check_against_measurements": {"summary": "This method failed its check, against internal photoemission from one group on 12 channels and photoemission from seven groups on silicon. Between channels, a change in the insulator's conduction edge over the channel's valence edge was 0.68 eV off (root mean square), where 0.5 was allowed and predicting no change gives 0.70. A change of insulator was 0.69 eV off for electrons, against 0.64, and 0.87 for holes, against 0.92. Without silica, both were about twice as far off as predicting no change. Against internal photoemission, the conduction edges of insulators other than silica lay 0.5 eV too low on silicon, on average, and 0.5 eV too high on germanium. Barriers for holes were 0.7 eV too high on average, and Al₂O₃'s and HfO₂'s on silicon 0.9 to 2.3 eV too high. Nine of the alloy channels weren't compared, SiGe among them. The channel's gap, which the barrier for electrons subtracts, is unchecked, as are the density, the permittivity and the bonds.", "properties": {}}, "caveats": ["By our own rule, a cell is partly crystallised if its cations' strongest Bragg peak is over half a perfect crystal's. Glassy ones have 0.15 to 0.4 of it, and some lie between.", "The hybrid's gaps of these glasses can miss those of real films by about 2 eV either way. Silica's is 9.9 eV against a measured 8.9 (Afanas'ev and Stesmans, 2000)."], "quench_ps": 14.1, "partly_crystallised": false, "density_g_cm3": 4.714, "optical_permittivity_zz": 3.084, "gap_ev": {"r2scan": 4.752, "hse06": 5.842, "dielectric_dependent_pbe0": 7.328, "dielectric_dependent_pbe0_with_vibrations": 7.079}, "cations": {"Al": {"anions_around": 4.583, "median_bond_angstrom": 1.814}, "Hf": {"anions_around": 6.444, "median_bond_angstrom": 2.118}}, "largest_force_left_ev_angstrom": 0.053, "structure_from_learned_potential": {"lattice_angstrom": [[10.98, 0.0, 0.0], [0.0, 10.98, 0.0], [0.0, 0.0, 10.98]], "sites_fractional": [["O", 0.1954, 0.0145, 0.5184], ["O", 0.6157, 0.6131, 0.5085], ["O", 0.3902, 0.0029, 0.7021], ["O", 0.819, 0.502, 0.5733], ["Al", 0.5762, 0.2177, 0.9486], ["Al", 0.6348, 0.7727, 0.7894], ["Al", 0.624, 0.4655, 0.4403], ["Al", 0.842, 0.2964, 0.8867], ["O", 0.4244, 0.822, 0.9394], ["O", 0.6267, 0.7987, 0.3711], ["O", 0.6149, 0.381, 0.5885], ["Al", 0.28, 0.2272, 0.9424], ["Hf", 0.7903, 0.0004, 0.9736], ["O", 0.9892, 0.5466, 0.3211], ["Al", 0.765, 0.6559, 0.5541], ["Al", 0.699, 0.7948, 0.2312], ["Al", 0.2757, 0.6332, 0.6194], ["O", 0.2686, 0.4129, 0.9496], ["O", 0.7077, 0.4835, 0.3097], ["Al", 0.1872, 0.4065, 0.5354], ["O", 0.6346, 0.0029, 0.5988], ["Al", 0.4383, 0.3103, 0.265], ["O", 0.0271, 0.0436, 0.2919], ["Al", 0.7466, 0.408, 0.6768], ["O", 0.5908, 0.7313, 0.1238], ["O", 0.1294, 0.2077, 0.0062], ["Al", 0.9751, 0.245, 0.6467], ["Hf", 0.262, 0.1351, 0.657], ["O", 0.2629, 0.9544, 0.2824], ["O", 0.9112, 0.6852, 0.4947], ["O", 0.8514, 0.062, 0.166], ["O", 0.8367, 0.2836, 0.7247], ["O", 0.7963, 0.5272, 0.0421], ["Al", 0.9808, 0.549, 0.5856], ["O", 0.5864, 0.1594, 0.8056], ["O", 0.2093, 0.8517, 0.0636], ["O", 0.9839, 0.8953, 0.5872], ["O", 0.7534, 0.7599, 0.6792], ["O", 0.2437, 0.6504, 0.2162], ["Al", 0.132, 0.8658, 0.523], ["Al", 0.3217, 0.9319, 0.9896], ["Al", 0.6483, 0.4966, 0.9287], ["O", 0.2426, 0.7952, 0.6241], ["Hf", 0.9208, 0.5724, 0.9145], ["O", 0.6618, 0.1157, 0.038], ["O", 0.4864, 0.7643, 0.7234], ["O", 0.6543, 0.8886, 0.9028], ["O", 0.6835, 0.9242, 0.136], ["Al", 0.0861, 0.4304, 0.2872], ["O", 0.2201, 0.4447, 0.3793], ["Al", 0.556, 0.8678, 0.0358], ["Al", 0.5291, 0.0896, 0.6821], ["Hf", 0.0622, 0.0605, 0.8968], ["O", 0.9147, 0.308, 0.1282], ["O", 0.6993, 0.3282, 0.9608], ["O", 0.3743, 0.4347, 0.1859], ["O", 0.3364, 0.1804, 0.2756], ["O", 0.5733, 0.4772, 0.0787], ["Al", 0.933, 0.1883, 0.2459], ["Al", 0.4602, 0.3398, 0.5603], ["O", 0.4922, 0.4285, 0.8648], ["Al", 0.1911, 0.8092, 0.2315], ["O", 0.1425, 0.5661, 0.5717], ["Al", 0.4297, 0.6754, 0.8681], ["O", 0.8525, 0.9724, 0.7777], ["O", 0.8962, 0.1503, 0.9248], ["O", 0.0877, 0.8787, 0.8447], ["O", 0.7875, 0.2394, 0.2977], ["Al", 0.3415, 0.4286, 0.7937], ["O", 0.1253, 0.4425, 0.1321], ["O", 0.4275, 0.2489, 0.0117], ["O", 0.9151, 0.1492, 0.5378], ["Al", 0.3239, 0.5602, 0.331], ["Al", 0.0465, 0.3387, 0.0418], ["O", 0.5927, 0.6464, 0.8834], ["O", 0.0331, 0.3833, 0.594], ["Al", 0.5023, 0.7081, 0.4341], ["O", 0.4805, 0.383, 0.4064], ["O", 0.3219, 0.595, 0.7732], ["O", 0.9749, 0.391, 0.9082], ["O", 0.3614, 0.6317, 0.4818], ["O", 0.9682, 0.6239, 0.7358], ["Al", 0.2171, 0.5629, 0.0673], ["Al", 0.4969, 0.6053, 0.1425], ["Hf", 0.9426, 0.8107, 0.7522], ["Al", 0.4208, 0.4191, 0.0221], ["Al", 0.9729, 0.7035, 0.3391], ["Al", 0.0594, 0.7987, 0.0062], ["O", 0.7626, 0.4927, 0.8111], ["O", 0.2098, 0.2412, 0.5152], ["O", 0.898, 0.7568, 0.9284], ["Hf", 0.1765, 0.1229, 0.3657], ["Al", 0.392, 0.8587, 0.6378], ["O", 0.4389, 0.9794, 0.0955], ["O", 0.7488, 0.0035, 0.4034], ["Al", 0.396, 0.0299, 0.241], ["O", 0.0633, 0.2685, 0.3103], ["O", 0.46, 0.8584, 0.495], ["O", 0.8515, 0.8049, 0.2745], ["O", 0.9754, 0.9499, 0.0308], ["O", 0.5294, 0.0351, 0.327], ["Al", 0.5949, 0.9434, 0.4448], ["Hf", 0.7382, 0.3864, 0.1669], ["O", 0.0377, 0.7894, 0.1779], ["O", 0.0935, 0.6343, 0.9842], ["O", 0.381, 0.5996, 0.0201], ["Hf", 0.6805, 0.1034, 0.2336], ["O", 0.2587, 0.0583, 0.9116], ["O", 0.4725, 0.621, 0.2975], ["Al", 0.9466, 0.9287, 0.202], ["Hf", 0.829, 0.0049, 0.5697], ["O", 0.5817, 0.2653, 0.2064], ["O", 0.1133, 0.7879, 0.3859], ["O", 0.3352, 0.423, 0.6219], ["O", 0.4396, 0.1875, 0.5879], ["O", 0.0813, 0.1491, 0.732], ["O", 0.2994, 0.2638, 0.785]]}, "structure_after_r2scan": {"lattice_angstrom": [[10.93, 0.052, -0.279], [0.052, 11.07, -0.007], [-0.279, -0.007, 10.866]], "sites_fractional": [["O", 0.1964, 0.0141, 0.5224], ["O", 0.613, 0.6117, 0.514], ["O", 0.3999, 0.0016, 0.7047], ["O", 0.8212, 0.5039, 0.5755], ["Al", 0.5724, 0.2247, 0.9479], ["Al", 0.6384, 0.7681, 0.7928], ["Al", 0.6094, 0.4708, 0.434], ["Al", 0.8347, 0.305, 0.8809], ["O", 0.4217, 0.8227, 0.9356], ["O", 0.6328, 0.7965, 0.3793], ["O", 0.6129, 0.3801, 0.5799], ["Al", 0.2748, 0.227, 0.9403], ["Hf", 0.7832, 0.0139, 0.9727], ["O", 0.9855, 0.5481, 0.3136], ["Al", 0.7651, 0.6556, 0.5523], ["Al", 0.7, 0.8016, 0.2377], ["Al", 0.2786, 0.6352, 0.6151], ["O", 0.2665, 0.4178, 0.9468], ["O", 0.7059, 0.4817, 0.3157], ["Al", 0.1877, 0.4062, 0.5348], ["O", 0.6408, 0.0056, 0.5992], ["Al", 0.4319, 0.3072, 0.2602], ["O", 0.0295, 0.0438, 0.2924], ["Al", 0.7467, 0.4078, 0.6689], ["O", 0.5898, 0.7363, 0.1282], ["O", 0.1287, 0.2035, 0.0044], ["Al", 0.9759, 0.2485, 0.6414], ["Hf", 0.2635, 0.1315, 0.6644], ["O", 0.265, 0.9511, 0.2871], ["O", 0.9118, 0.6835, 0.4967], ["O", 0.8486, 0.0631, 0.1647], ["O", 0.837, 0.2818, 0.7158], ["O", 0.7981, 0.526, 0.0432], ["Al", 0.9829, 0.5472, 0.589], ["O", 0.5986, 0.1575, 0.8094], ["O", 0.2099, 0.8543, 0.0647], ["O", 0.9859, 0.8949, 0.5866], ["O", 0.754, 0.7569, 0.6822], ["O", 0.2467, 0.6492, 0.2163], ["Al", 0.1321, 0.868, 0.5232], ["Al", 0.3153, 0.9302, 0.9822], ["Al", 0.6506, 0.4942, 0.9332], ["O", 0.2468, 0.7962, 0.6239], ["Hf", 0.9244, 0.5711, 0.9206], ["O", 0.6519, 0.1191, 0.043], ["O", 0.4888, 0.761, 0.7222], ["O", 0.6545, 0.8879, 0.9041], ["O", 0.6786, 0.9288, 0.1415], ["Al", 0.0819, 0.4305, 0.2838], ["O", 0.2185, 0.4455, 0.3788], ["Al", 0.5541, 0.8724, 0.0359], ["Al", 0.5361, 0.0884, 0.683], ["Hf", 0.0504, 0.0579, 0.8885], ["O", 0.9157, 0.3065, 0.1302], ["O", 0.699, 0.3282, 0.9691], ["O", 0.3679, 0.4344, 0.1816], ["O", 0.3328, 0.1786, 0.2721], ["O", 0.575, 0.4782, 0.0843], ["Al", 0.9342, 0.1866, 0.2473], ["Al", 0.4574, 0.3372, 0.5584], ["O", 0.4932, 0.4226, 0.8684], ["Al", 0.1926, 0.8073, 0.2326], ["O", 0.1432, 0.5661, 0.5714], ["Al", 0.4315, 0.6763, 0.868], ["O", 0.865, 0.9769, 0.7763], ["O", 0.8886, 0.1571, 0.9225], ["O", 0.0881, 0.8745, 0.8473], ["O", 0.7917, 0.2389, 0.2988], ["Al", 0.3403, 0.4297, 0.7924], ["O", 0.1227, 0.4402, 0.1298], ["O", 0.4249, 0.2502, 0.0126], ["O", 0.9207, 0.1513, 0.5281], ["Al", 0.3276, 0.5534, 0.3307], ["Al", 0.0438, 0.3313, 0.0429], ["O", 0.5962, 0.6433, 0.8863], ["O", 0.0357, 0.3843, 0.5927], ["Al", 0.5025, 0.7099, 0.4363], ["O", 0.4656, 0.3865, 0.4031], ["O", 0.3245, 0.5946, 0.7713], ["O", 0.974, 0.39, 0.9076], ["O", 0.362, 0.634, 0.4793], ["O", 0.9708, 0.6189, 0.7399], ["Al", 0.2208, 0.5556, 0.0679], ["Al", 0.5025, 0.6089, 0.1441], ["Hf", 0.9426, 0.804, 0.7497], ["Al", 0.4212, 0.4209, 0.0224], ["Al", 0.9732, 0.7026, 0.3422], ["Al", 0.0592, 0.7996, 0.005], ["O", 0.7601, 0.4773, 0.8135], ["O", 0.2116, 0.2406, 0.5193], ["O", 0.8984, 0.7536, 0.9239], ["Hf", 0.18, 0.1237, 0.3682], ["Al", 0.3958, 0.8601, 0.636], ["O", 0.4333, 0.9803, 0.0928], ["O", 0.7492, 0.0025, 0.403], ["Al", 0.3917, 0.0282, 0.2389], ["O", 0.066, 0.2687, 0.3119], ["O", 0.462, 0.8596, 0.4934], ["O", 0.8559, 0.8083, 0.2754], ["O", 0.9676, 0.9519, 0.0263], ["O", 0.5281, 0.0353, 0.3278], ["Al", 0.5972, 0.943, 0.4466], ["Hf", 0.74, 0.3855, 0.1733], ["O", 0.0375, 0.7923, 0.1731], ["O", 0.0957, 0.6347, 0.9866], ["O", 0.3842, 0.6008, 0.0198], ["Hf", 0.678, 0.1049, 0.2373], ["O", 0.2538, 0.0581, 0.8981], ["O", 0.4789, 0.6137, 0.3009], ["Al", 0.9471, 0.9292, 0.1992], ["Hf", 0.8364, 0.0117, 0.5705], ["O", 0.579, 0.2675, 0.2147], ["O", 0.1134, 0.7867, 0.3867], ["O", 0.338, 0.4231, 0.6212], ["O", 0.4402, 0.187, 0.5919], ["O", 0.0797, 0.1508, 0.7296], ["O", 0.2967, 0.2676, 0.7845]]}, "run_times": ["r²SCAN and HSE06 on the channel's crystal in our DFT code (8 atoms): 26 s on 16 vCPUs (Intel Xeon).", "melt and quench of the insulator on the channel with PET-MAD, 10 runs (234 atoms): 643 to 3,903 s each on 16 vCPUs (AMD EPYC, Intel Xeon).", "r²SCAN relaxation of the stack in our DFT code, 10 runs (234 atoms): 98 to 256 s each on 16 vCPUs (AMD EPYC, Intel Xeon).", "melt, quench and vibrations of the glass with PET-MAD, on its energy's gradient, 6 runs (117 atoms): 4,605 to 6,360 s each on 4 vCPUs (AMD EPYC).", "r²SCAN relaxation of the glass in our DFT code, 6 runs (117 atoms): 74 to 332 s each on 16 vCPUs (AMD EPYC).", "levels of the glass in our DFT code, once with HSE06 and twice with dielectric-dependent PBE0, 6 runs (117 atoms): 200 to 386 s each on 16 vCPUs (AMD EPYC)."]}